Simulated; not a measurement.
{"formula": "MnRhPtGa", "space_group": "Pmmm", "property": "plasma frequency and Fermi velocity", "method": {"name": "r²SCAN", "program": "The DFT code and BoltzTraP2 26.3.1", "known_error": "In our tests on 28 metals, its plasma frequencies missed the measured ones by 13% in the median and were mostly too high, most of all in the magnets Fe and FeSn, at 1.7 and 2.6 times the measured."}, "notes": ["BoltzTraP2 interpolated the bands from 730 irreducible k-points. The sums over the Fermi surface are at 300 K, without spin–orbit coupling. The plasma frequency is Drude's, unscreened. All electrons are taken to have one mean free path λ, which isn't calculated. Correlations that make electrons heavier are left out.", "These are the figures of the magnetic order that is given, and can change much with that order.", "The remaining notes are on the crystal's structure and ground state.", "r²SCAN can give a metal moments that are too large, or that the real one lacks, and can choose the wrong order."], "values": {"plasma_frequency_eV": 4.02, "rms_fermi_velocity_1e5_m_per_s": 5.6, "resistivity_times_mean_free_path_1e-16_ohm_m2": 18.1, "lowest_plasma_frequency_eV": 3.17, "highest_plasma_frequency_eV": 5.29, "resistivity_times_mean_free_path_along_best_axis_1e-16_ohm_m2": 10.6, "resistivity_times_mean_free_path_along_worst_axis_1e-16_ohm_m2": 29.6}, "structure": {"cell": {"a": 3.409, "b": 4.052, "c": 4.125}, "sites": [["Mn", "1a", 0, 0, 0], ["Rh", "1d", 0.5, 0, 0.5], ["Pt", "1f", 0.5, 0.5, 0], ["Ga", "1g", 0, 0.5, 0.5]], "relaxed_in": "r²SCAN", "starting_structure": "a calculated one from the Alexandria database"}, "ground_state": {"method": "r²SCAN", "program": "dft", "energy_above_hull_meV_per_atom": 59, "magnetic_order": "antiferromagnetic"}, "notes_on_the_results": {"notes": ["The plasma frequency is 5.29 eV along a, 3.25 along c and 3.17 along b, with a root mean square of 4.02. On their own k-mesh, these sums have 0.28 states per eV and atom at the Fermi level.", "The resistivity times λ is 10.6 × 10⁻¹⁶ Ω m² along a, 26.1 along c and 29.6 along b, with a harmonic mean of 18.1."]}, "run_times": {"this_property": ["r²SCAN single point with band energies, 6 runs (8 atoms, 1,872 k-points, spin-polarised): from 20 s (bands at 287 k-points) to 63 s (bands at 320 k-points) on 16 vCPUs, summing to 4.4 min.", "BoltzTraP2, band interpolation and Boltzmann transport, 3 runs (8 atoms, 10 bands): from 7 s (118 irreducible k-points) to 14 s (730 irreducible k-points) on 4 vCPUs (AMD EPYC), summing to 30 s.", "Together these used 72 vCPU-minutes."]}}